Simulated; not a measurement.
{"formula": "Sr3O(CO4)", "space_group": "I4/mcm", "property": "point defect", "of": {"defect": "interstitial O"}, "method": {"name": "r²SCAN supercell at one k-point, searched from several starting structures in PBEsol, corrected for its size, and set against HSE06's band edges", "program": "VASP 6.6.1, with our DFT code for the band edges and the permittivity, and pydefect 0.10.1 for the correction"}, "notes": ["Charges from 0 to −2 were calculated, in a supercell of 72 atoms whose images lie 9.6 Å apart. There, at one mean-value k-point, away from Γ, VASP relaxed eight defect structures with PBEsol, and then, with r²SCAN, the best at each charge that the defect held. A relaxation stops, often at its first step in the second functional, once it is predicted to gain under 4 meV more in the first or 8 meV in the second, and that gain is counted. One that runs out of steps may have up to 50 meV left. The size correction (after Kumagai and Oba) uses a static permittivity of 13.6 to 17.1 by axis.", "Each charge's spin was chosen at a k-point that splits degenerate levels, and in PBEsol unless another came close there, so a higher one may be the true one. Only its likeliest places were calculated, so a lower one may have been missed. Only the nearest neighbours are listed, so longer bonds may be left out.", "The remaining notes are on the crystal's structure and ground state.", "The gap in r²SCAN is typically 20 to 30% too narrow, by our tests."], "caution": "Some of these results are doubtful; see the notes after them.", "values": {"stable_charges": null, "transition_levels": null, "formation_energy_with_fermi_level_at_valence_band_top_eV": null, "formation_energy_with_fermi_level_in_mid_gap_eV": null}, "structure": {"cell": {"a": 6.816, "c": 10.023}, "sites": [["Sr", "4a", 0, 0, 0.25], ["Sr", "8h", 0.1814, 0.6814, 0], ["C", "4b", 0, 0.5, 0.25], ["O", "4c", 0, 0, 0], ["O", "16l", 0.1182, 0.6182, 0.3328]], "relaxed_in": "r²SCAN", "starting_structure": "a guess, made by putting other elements into a known structure and scaling its cell"}, "ground_state": {"method": "r²SCAN", "program": "our DFT code", "energy_above_hull_meV_per_atom": 71, "magnetic_order": "none"}, "notes_on_the_results": {"notes": ["The band edges are HSE06's, by our DFT code, 6.6 eV apart. Aligned by the mean electrostatic potential, HSE06's valence-band top lies 0.80 eV below r²SCAN's, and its conduction-band bottom 0.37 eV above r²SCAN's, whose gap is 5.41 eV with the supercell's settings. Unless it is said below, a deep level stays put while those edges move, so its depth changes by that edge's shift.", "The defect's levels aren't settled, since at a charge of −2 the whole cell rearranged. Started from the same rearrangement, the perfect supercell gains nothing that matters in PBEsol, so the rearrangement is the defect's own, and reaches too far for this cell.", "The study goes on without counting those runs of the defect, so none of the numbers below is settled. That leaves no calculated state at a charge of −2, though one there may be stable. It may lie far lower, so any formation energy below may be far too high, and any charge beyond those that were calculated is a guess. As the Fermi level rises through the gap, the defect's charge goes from 0 to −1. (0/−1) lies 3.25 eV above the valence-band top and 3.33 eV below the conduction-band bottom.", "At a charge of −1, with one unpaired electron and 87% of the atoms' spin on two O, it has 1 C at 1.39 Å, and 2 O atoms have moved 0.8 to 1.0 Å away from it. At a charge of 0, it has 1 O at 1.44 Å, and 2 O atoms have moved 0.6 to 0.8 Å away from it.", "Formation energy, not settled: 1.93 eV with the Fermi level in mid-gap (1.97 eV at the valence-band top and −1.36 eV at the conduction-band bottom), under the conditions of growth that favour the defect most, with a chemical potential, counted from the element at 0 K, of −1.10 eV for O, in equilibrium with O₂ gas at 1000 K and 1 bar. Under the conditions that favour it least, it costs 2.08 eV more. Where the energy is below zero, the defect would form until it had moved the Fermi level. These energies put the crystal 71 meV per atom above its competing phases of other formulas, so it is taken as level with them, which narrows the chemical potentials' range or fixes them.", "At a charge of 0 the defect can capture an electron from the conduction-band bottom, which frees 3.33 eV. Its luminescence isn't settled, since its levels aren't, so these numbers are only for information. The atoms then move, by 8.6 amu^½ Å in mass-weighted distance, and give 3.34 eV to phonons, which is more than that, so it gives off no light. Of that relaxation, 0.26 eV is the correction for the cell's size, mostly for the ions' polarisation beyond it. The motion and its forces are only those within the cell. By the forces that set off that motion, the phonons' mean energy is 46 meV, and so the Huang–Rhys factor is 72. The two states' parabolas cross 0.00 eV up, which is the classical barrier to capture without light. Any error in HSE06's gap passes into these energies.", "At a charge of −2 at least one starting structure didn't settle, or rearranged the whole cell, and is left out. No run was made at a positive charge, since the search stops where PBEsol shows no level of the defect's own for more holes, so such a state isn't ruled out.", "These further numbers aren't settled. A state at a charge of −2 isn't counted, since the whole cell rearranged. If it is counted, then by r²SCAN's own states, at 0, −1 and −2, (−1/−2) lies 3.08 eV below the conduction-band bottom."], "on_the_method": {"known_error": "This sort of defect wasn't checked systematically, but donors' levels deeper than 0.1 eV were 0.4 eV from measured ones on average, and anion vacancies' 0.6 eV; formation energies were 0.5 eV off for Schottky and Frenkel pairs, nearly all in halides, and a like calculation of neutral oxygen vacancies was 0.8 eV off."}}, "run_times": {"this_property": ["Our DFT code, r²SCAN single point (18 atoms, 75 k-points): 6 s on 4 vCPUs (Intel Xeon).", "Our DFT code, HSE06 single point with band energies (18 atoms, 3×3×3 k-mesh, bands at 2 k-points): 27 s on 16 vCPUs (AMD EPYC).", "Our DFT code, r²SCAN single point with band energies (18 atoms, 75 k-points, bands at 4 k-points): 13 s on 4 vCPUs (Intel Xeon).", "Our DFT code, r²SCAN DFPT Γ-point phonons, permittivity and Born charges with their ground state (18 atoms, 75 k-points, further k-points of its own for the field's response): 41 s on 16 vCPUs (Intel Xeon).", "pydefect, finite-size charge corrections, 7 runs: 2 to 3 s each on 4 vCPUs (AMD EPYC), summing to 20 s.", "Its runs, timed or not, include those on the perfect crystal, and any on an element, but not those behind its hull of competing phases."]}}